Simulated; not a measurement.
{"formula": "AmTe", "space_group": "Fm-3m", "property": "band gap", "method": {"name": "HSE06, without phonons or spin–orbit coupling", "program": "dft"}, "notes": ["HSE06 exaggerates a metal's splitting of the spins, and can make a half-metal of one that really has no such gap, or no moments.", "The calculation keeps the crystal's symmetry, so it could miss a gap that needs orbitals or charges to order, or atoms to pair.", "The remaining notes are on the crystal's structure and ground state.", "Nearly all the compounds of Am from which the hull is built are copies of like elements' compounds, so a missing competing phase is likelier than usual.", "A partly filled 5f shell has several states in r²SCAN, and a calculation can end in one that is up to 0.1 eV per atom above the lowest, with another gap and another ranking of the magnetic orders. In our tests, r²SCAN's volumes for metals with moments on americium ran from 4 to 15% too large. In our tests against measurement, r²SCAN bound trivalent americium too weakly, by about 0.8 eV for each Am atom, and tetravalent by 0.4. So it can make americium divalent where it really isn't.", "The ground state's moments on americium are the spins alone, without the orbital moments that spin–orbit coupling brings. In trivalent americium, the usual kind, the orbital moment cancels the spin, so americium may really have no moment.", "DFT can miss strong correlation in the 5f bands of americium, so the real states at the Fermi level may be quite different.", "r²SCAN+rVV10 can give a metal moments that are too large, or that the real one lacks, and can choose the wrong order."], "caution": "Some of these results are doubtful; see the notes after them.", "structure": {"cell": {"a": 6.417}, "sites": [["Am", "4a", 0, 0, 0], ["Te", "4b", 0.5, 0.5, 0.5]], "relaxed_in": "r²SCAN+rVV10", "starting_structure": "a guess, made by putting other elements into another crystal's structure, with its cell estimated from like compounds, by learned potentials and a fit to DFT's volumes"}, "values": {"band_gap_eV": 0.0, "gap_of_one_spin_eV": 2.28}, "ground_state": {"method": "r²SCAN+rVV10", "program": "dft", "energy_above_hull_meV_per_atom": 0, "band_gap_eV": 0.0, "band_gap_with_spin_orbit_eV": 0.0, "magnetic_order": "ferromagnetic"}, "notes_on_the_results": {"notes": ["It is a half-metal in HSE06: the minority spin has a gap of 2.28 eV, with the Fermi level about 1.7 eV above the gap's lower edge.", "In r²SCAN+rVV10 it isn't a half-metal.", "The remaining notes are on the crystal's structure and ground state.", "Spin–orbit coupling takes the ground state's density of states at the Fermi level from 0.20 to 0.33 per eV per atom."], "on_the_method": {"known_error": "In our tests HSE06 and r²SCAN disagreed on which magnets are half-metals, as on Co₂MnSi and Co₂FeSi, and we have no test of one spin's gap against measurement."}}, "run_times": {"this_property": ["HSE06 single point with band energies, 2 runs (2 atoms, 6×6×6 k-mesh, bands at 3 k-points, spin-polarised): 30 to 36 s each on 16 vCPUs (Intel Xeon).", "PBEsol+U single point, 3 runs (2 atoms, 4×4×4 k-mesh, spin-polarised): 2 s each on 4 vCPUs (Intel Xeon), summing to 6 s.", "PBEsol+U search for the lowest filling of the orbitals (2 atoms, 4×4×4 k-mesh, spin-polarised, light settings): 2 s on 4 vCPUs (Intel Xeon).", "Together these used 18 vCPU-minutes."]}}